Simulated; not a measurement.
{"formula": "Sr4Mg3Ag", "space_group": "P4/mmm", "property": "surface energy and work function", "of": {"face": "(0 0 1)", "termination": "half a plane of Ag, with Sr at 1.86 Å beneath it as cut"}, "method": {"name": "r²SCAN on a slab", "program": "dft", "known_error": "In our r²SCAN tests, work functions were 0.2 eV too low on average and up to 0.7 (37 faces of 16 crystals), and five elements' mean surface energies within 21% of measurement; compounds' are untested."}, "notes": ["The surface stress is rough: in our test on one face of a metal, it went from 0.8 to 1.9 N/m with the mesh and the thickness.", "The cut leaves half of one plane on each side, and a face that ends in a whole plane can have very different values.", "The cut breaks 23.8 Sr–Ag (3.45 Å) and 6.0 Sr–Sr (3.73 Å) bonds per nm², for the two new faces together.", "The slab is bare and stoichiometric. A learned potential (PET-OMat) chose its cut and starting positions, from which r²SCAN relaxed it. A reconstruction may have been missed, and no other thickness was tried."], "structure": {"cell": {"a": 4.098, "c": 16.629}, "sites": [["Sr", "2g", 0, 0, 0.1291], ["Sr", "2g", 0, 0, 0.3879], ["Mg", "1c", 0.5, 0.5, 0], ["Mg", "2h", 0.5, 0.5, 0.2564], ["Ag", "1d", 0.5, 0.5, 0.5]], "relaxed_in": "r²SCAN", "starting_structure": "a calculated one from the Alexandria database", "slab": {"atoms": 16, "thickness_A": 16.6, "surface_cell": {"a": 4.1, "b": 8.2, "gamma": 90.0}}}, "values": {"surface_energy_J_per_m2": 0.58, "work_function_eV": 3.31, "tensile_surface_stress_averaged_over_directions_N_per_m": -1.2, "outer_atoms_move_out_from_slab_middle_A": {"Ag": -0.94}}, "ground_state": {"method": "r²SCAN", "program": "dft", "energy_above_hull_meV_per_atom": 57, "magnetic_order": "none"}, "notes_on_the_results": {"notes": ["Relaxing forms new Mg–Ag bonds of 2.96 Å.", "Another cut of this face gives 0.62 J/m², as the mean of its two sides.", "Another cut of this face gives 0.63 J/m², as the mean of its two sides."]}, "run_times": {"this_property": ["The learned potential PET-OMat, first guess at the structure, which DFT may not use (8 atoms): 8 s on 4 vCPUs (AMD EPYC).", "The learned potential PET-OMat, screening and relaxations of candidate slabs, 3 runs (at most 112 atoms): from 36 s (1 face) to 3.5 min (15 faces) on 16 vCPUs, summing to 4.7 min.", "r²SCAN relaxation in a fixed cell, 4 runs (cell with vacuum): from 74 s (16 atoms, 45 k-points, 4 steps) to 8.6 min (24 atoms, 27 k-points, 9 steps) on 16 vCPUs, summing to 19 min.", "r²SCAN relaxation in a fixed cell, 2 runs (8 atoms, 81 k-points, cell with vacuum, 3 steps): 66 to 74 s each on 4 vCPUs.", "r²SCAN single point, 7 runs: from 25 s (8 atoms, 896 k-points) to 1.8 min (24 atoms, 56 k-points, cell with vacuum) on 16 vCPUs, summing to 7.3 min.", "r²SCAN single point, 3 runs (8 atoms): from 41 s (784 k-points) to 48 s (196 k-points, cell with vacuum) on 4 vCPUs (Intel Xeon), summing to 2.2 min.", "Together these used 8.6 vCPU-hours.", "These runs were for 6 cuts of its faces together."]}}